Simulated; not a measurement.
{"formula": "Na2BaPa2O7", "space_group": "I4/mmm", "property": "effective masses", "method": {"name": "r²SCAN without spin–orbit coupling or phonons, as the bare bands' conductivity masses, averaged over each edge's carriers at 300 K", "program": "The DFT code and BoltzTraP2 26.3.1"}, "notes": ["A carrier's mass is the harmonic mean over directions.", "The distance to the next band is the least at one k-point, among the states within 0.1 eV of the edge.", "Values are capped at 50 mₑ. A heavier mass is only rough, and the interpolation's noise can make it far too light.", "In reality an actinide's 5f bands are much changed by spin–orbit coupling and by correlation, which are left out, so the figures for any edge that is made of them are only a rough guide.", "Coordinates of k are in the reciprocal axes of the conventional cell.", "The remaining notes are on the crystal's structure and ground state.", "Few compounds of Pa have been made, so a missing competing phase is likelier than usual.", "Where empty 5f levels set the gap, that in r²SCAN can be far narrower than a hybrid functional's, and we haven't tested it against measurement.", "With spin–orbit coupling a gap in r²SCAN is usually too narrow, so it needn't be nearer the real one than the gap without."], "caution": "Some of these results are doubtful; see the notes after them.", "values": {"electron_mass_mₑ": 13, "electron_masses_by_direction_mₑ": {"in the ab plane": 8.9, "along c": "over 50"}, "electron_density_of_states_mass_mₑ": 12, "effective_density_of_conduction_states_at_300_K_per_cm3": 1.1e+21, "conduction_bottom_at": "zone-boundary point k = (0.5, 0.5, 0)", "distance_to_the_next_conduction_band_eV": 0.0, "hole_mass_mₑ": 1.5, "hole_masses_by_direction_mₑ": {"in the ab plane": 1.1, "along c": 8.8}, "hole_density_of_states_mass_mₑ": 3.1, "effective_density_of_valence_states_at_300_K_per_cm3": 1.4e+20, "valence_top_at": "Γ", "distance_to_the_next_valence_band_eV": 0.0}, "structure": {"cell": {"a": 4.398, "c": 20.338}, "sites": [["Na", "4d", 0, 0.5, 0.25], ["Ba", "2a", 0, 0, 0], ["Pa", "4e", 0, 0, 0.391], ["O", "2b", 0, 0, 0.5], ["O", "4e", 0, 0, 0.2901], ["O", "8g", 0, 0.5, 0.0969]], "relaxed_in": "r²SCAN", "starting_structure": "a calculated one from the Alexandria database"}, "ground_state": {"method": "r²SCAN", "program": "dft", "energy_above_hull_meV_per_atom": 7, "magnetic_order": "none"}, "notes_on_the_results": {"notes": ["Electrons, whose edge lies at the zone-boundary point k = (0.5, 0.5, 0): 8.90 mₑ in the ab plane and 2500 along c, with a harmonic mean of 13.3. Their density-of-states mass, with all bands and valleys, is 12.3 mₑ. At the edge's own wavevector, the next band lies 0.05 eV higher. Among the states within 0.1 eV of the edge, that vertical distance falls to zero.", "Two bands meet at the valence top, to within 5 meV.", "HSE06 puts the conduction bottom at Γ, so the electrons' masses may differ from these."], "on_the_method": {"known_error": "We have no test on bands as narrow as its electrons', whose masses depend strongly on the functional, and whose real carriers often hop as small polarons."}}, "run_times": {"this_property": ["r²SCAN single point with band energies, 2 runs (12 atoms, 64 k-points): 14 s (bands at 1 k-point) and 20 s (bands at 35 k-points) on 4 vCPUs (Intel Xeon).", "r²SCAN single point with band energies, 5 runs (12 atoms, 64 k-points): from 12 s (bands at 251 k-points) to 23 s (bands at 250 k-points) on 16 vCPUs (Intel Xeon), summing to 94 s.", "BoltzTraP2, band interpolation and Boltzmann transport (12 atoms, 13 bands, 659 irreducible k-points): 24 s on 4 vCPUs (Intel Xeon).", "Together these used 29 vCPU-minutes."]}}